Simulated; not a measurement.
{"formula": "TaNb3Ga2C2", "space_group": "P3m1", "property": "orbital make-up of the electronic states", "method": {"name": "r²SCAN, with Löwdin's projections of the states", "program": "our DFT code", "known_error": "In our tests on 61 crystals, our DFT code and VASP agreed within 0.05 eV on a centre and 1 point on a share nine times in ten, but another choice of orbitals often changes a share by 10 to 60% of itself, and typically moves a centre by 0.1 eV, or by 0.3 for an early metal's d and 0.7 for a metal's p."}, "notes": ["Our DFT code projects the states on free atoms' orbitals, made orthogonal by Löwdin's method, and our own script averages over energy, so counts and shares are approximate.", "A shell's centre is the mean energy of the middle 80% of its filled states, over all its element's atoms, and its marks are the means around their 10% and 90% points. Its count includes its share of the bonds, so a formally empty shell has one too.", "Energies are from the Fermi level, and states are counted down to −17 eV. A shell may have gaps between its marks, so its centre is a mean and needn't be a level. Weight in a distant band can pull a mark far out, and the centre too.", "Densities of states are of both spins, and are converged to about 5%, except beside narrow peaks and in dips. Those at the Fermi level are averaged over about 0.1 eV, so beside a steep edge they take in its tail.", "The rest of the states lies in shells that aren't named, such as most elements' outer s, or in no orbital, as between the atoms. Most metals' empty p shells aren't projected on, so their neighbours' counts and shares take in part of that weight.", "These states are calculated without spin–orbit coupling, which would split Ta 5d."], "structure": {"cell": {"a": 3.13, "c": 13.559}, "sites": [["Ta", "1a", 0, 0, 0], ["Nb", "1a", 0, 0, 0.3186], ["Nb", "1b", "1/3", "2/3", 0.4993], ["Nb", "1b", "1/3", "2/3", 0.8197], ["Ga", "1a", 0, 0, 0.6595], ["Ga", "1b", "1/3", "2/3", 0.1592], ["C", "1c", "2/3", "1/3", 0.409], ["C", "1c", "2/3", "1/3", 0.9111]], "relaxed_in": "r²SCAN", "starting_structure": "a calculated one, made by putting other elements into a structure from the Materials Project or the Crystallography Open Database and relaxing it with the learned potential PET-OMat"}, "values": {"filled_shells": {"Ta 5d": {"electrons_per_atom": 3.9, "centre_eV": -3.6, "lower_mark_eV": null, "upper_mark_eV": -0.8}, "Nb 4d": {"electrons_per_atom": 4.1, "centre_eV": -3.31, "lower_mark_eV": null, "upper_mark_eV": -0.7}, "Ga 4s": {"electrons_per_atom": 1.1, "centre_eV": -6.6, "lower_mark_eV": -9.0, "upper_mark_eV": -3.6}, "Ga 4p": {"electrons_per_atom": 2.1, "centre_eV": -3.13, "lower_mark_eV": -7.5, "upper_mark_eV": -1.3}, "C 2p": {"electrons_per_atom": 3.2, "centre_eV": -4.92, "lower_mark_eV": -6.4, "upper_mark_eV": -3.4}}, "states_at_the_fermi_level_per_eV_per_atom": 0.41, "mean_states_per_eV_per_atom_in_ranges_from_the_fermi_level": {"−1.5 to 0 eV": 0.33, "−0.3 to 0 eV": 0.44, "0 to 0.3 eV": 0.35, "0 to 1.5 eV": 0.5}, "shares_at_the_fermi_level_percent": {"Nb 4d": 66, "Ta 5d": 19, "Ga 4p": 8, "C 2p": 4, "the rest": 2}, "states_at_the_fermi_level_per_eV_per_atom_of_its_element": {"Ta 5d": 0.64, "Nb 4d": 0.73, "Ga 4s": 0.003, "Ga 4p": 0.14, "C 2p": 0.064}}, "ground_state": {"method": "r²SCAN", "program": "our DFT code", "energy_above_hull_meV_per_atom": 6, "magnetic_order": "none"}, "notes_on_the_results": {"notes": ["Part of Ta 5d lies far down, among the s bands, which pull its lower mark down to −8.5 eV, so that isn't given as a value.", "Part of Nb 4d lies far down, among the s bands, which pull its lower mark down to −7.9 eV, so that isn't given as a value.", "Within 1.5 eV of the Fermi level the density of states, per eV and atom and averaged over about 0.1 eV, is highest (0.65) at +0.90 eV. Within 1.5 eV of the Fermi level it is lowest (0.23) at −0.90 eV."]}, "run_times": {"this_property": ["Our DFT code, r²SCAN single point with density of states (8 atoms, 507 k-points, 2,880-point k-mesh for the density of states): 18 s on 16 vCPUs (AMD EPYC)."]}}